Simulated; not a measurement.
{"formula": "RbPSe6", "space_group": "Pca2_1", "property": "the gap in a hybrid whose share of exact exchange follows the crystal's screening", "method": {"name": "a dielectric-dependent hybrid, starting from the crystal as relaxed in r²SCAN+rVV10", "program": "dft", "run_in": "DD-r²SCANH with spin–orbit coupling", "in_general": "DD-r²SCANH is r²SCAN with a share 1/ε∞ of exact exchange at every range. Elements beyond Ni bring spin–orbit coupling, except beside some lanthanides. Zero-point motion, narrowing wide gaps by up to 1 eV, is omitted. Allowing for both, over 39 solids (Riemelmoser et al., 2026, Nat. Commun. 17, 8323) its mean error was 0.1 eV for gaps under 4.5 eV and 0.4 above. HSE06 rivals it only below 2 eV. The DFT code gives the permittivity and the levels, and our own scripts find the band edges among them.", "caveats": ["This hybrid has no fitted number, but its authors chose r²SCAN as its base by agreement with measured band gaps, and this crystal may have been among those compared."]}, "values": {"band_gap_by_DD-r²SCANH_in_eV": 2.89, "excess_of_the_least_direct_gap_over_the_band_gap_by_DD-r²SCANH_in_eV": 0.03, "electronic_permittivity_by_r²SCAN": 6.59}, "structure": {"cell": {"a": 11.792, "b": 6.852, "c": 11.414}, "sites": [["Rb", "4a", 0.1317, 0.185, 0], ["P", "4a", 0.1659, 0.7714, 0.3091], ["Se", "4a", 0.0833, 0.6735, 0.1348], ["Se", "4a", 0.1051, 0.2559, 0.6889], ["Se", "4a", 0.1246, 0.0749, 0.3384], ["Se", "4a", 0.1297, 0.9327, 0.6098], ["Se", "4a", 0.1354, 0.5629, 0.4477], ["Se", "4a", 0.1456, 0.7352, 0.7798]], "relaxed_in": "r²SCAN+rVV10", "starting_structure": "a measured one from the Crystallography Open Database"}, "notes_on_the_results": {"notes": ["The DFT code calculated the crystal as relaxed in r²SCAN+rVV10, with no atom moved, in the dielectric-dependent hybrid DD-r²SCANH, which here is r²SCAN with 15.2% exact exchange at every range.", "That share is the inverse of the electronic permittivity, which by perturbation theory in r²SCAN is 6.59, the mean of the principal values 6.19, 6.68 and 6.89.", "Band gap in DD-r²SCANH, with spin–orbit coupling: 2.89 eV, indirect, from a point near k = (0.5, 0.08, 0.33) to a point near k = (0.42, 0.12, 0). At their nearest, the two edges' k-points lie 0.19 Å⁻¹ apart. The least direct gap is 2.93 eV, at a point near k = (0.35, 0.13, 0.04). Without the coupling the band gap is 2.95 eV. The change that the coupling makes was found on a coarser k-mesh. Here k is in the reciprocal axes of the conventional cell."]}, "run_times": {"this_calculation": ["r²SCAN DFPT permittivity and Born charges with their ground state (32 atoms, 16 k-points, further k-points of its own for the field's response): 5.3 min on 16 vCPUs (Intel Xeon).", "r²SCAN-based global hybrid single point with band energies, 2 runs (32 atoms): 4.3 min (8 k-points, bands at 7 k-points) and 4.6 min (4 k-points, bands at 9 k-points) on 32 vCPUs (AMD EPYC).", "r²SCAN+SOC single point with band energies (32 atoms, 12 k-points, with a search for the band edges over many further k-points): 1.8 min on 16 vCPUs (Intel Xeon).", "r²SCAN-based global hybrid+SOC single point with band energies (32 atoms, 4 k-points, bands at 5 k-points): 18 min on 32 vCPUs (AMD EPYC).", "Together these used 16 vCPU-hours."]}}